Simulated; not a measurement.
{"formula": "CaTeO3", "space_group": "P2_1", "property": "large polarons", "method": {"name": "r²SCAN, by Fröhlich's model and Feynman's solution of it, from the band masses, the Born charges and the vibrations at Γ", "program": "dft", "known_error": "In our tests on six simple semiconductors and halides, the electrons' coupling lay within 20% of the value that follows from measurements in five (listed by Devreese, arXiv:cond-mat/0004497) and was half of it in CuCl (whose measured phonon we took from memory), and holes, edges of d or f bands and compounds of Pb, Bi or Po weren't tested."}, "notes": ["Spin–orbit coupling is left out. Where an edge is made of the levels of Te, other than s levels, it can change that carrier's mass severalfold, and the other values change with the mass.", "Masses are in electron masses, at the polar phonons' energy from each band edge, and α is the Fröhlich coupling. The model leaves out short-range forces, which can trap a carrier whatever its α.", "Here k is in the reciprocal vectors of the cell that is given.", "The remaining notes are on the crystal's structure and ground state.", "A real form can lie above another if it is made at high pressure or temperature. DFT can also misrank two forms, as r²SCAN puts rutile above anatase, and hcp Co above bcc.", "The gap in r²SCAN is typically 20 to 30% too narrow, by our tests."], "caution": "Some of these results are doubtful; see the notes after them.", "values": {"electron_frohlich_coupling": 6.07, "electron_polaron_binding_meV": null, "electron_polaron_mass_m_e": null, "hole_frohlich_coupling": 7.09, "hole_polaron_binding_meV": null, "hole_polaron_mass_m_e": null, "mean_longitudinal_polar_phonon_meV": 43}, "structure": {"cell": {"a": 8.517, "b": 5.684, "c": 11.34, "beta": 110.09}, "sites": [["Ca", "2a", 0.0021, 0, 0.132], ["Ca", "2a", 0.0216, 0.9279, 0.6171], ["Ca", "2a", 0.297, 0.9829, 0.9474], ["Te", "2a", 0.2542, 0.4926, 0.1704], ["Te", "2a", 0.3069, 0.9059, 0.4728], ["Te", "2a", 0.3304, 0.4217, 0.7529], ["O", "2a", 0.0749, 0.395, 0.217], ["O", "2a", 0.1527, 0.2334, 0.7575], ["O", "2a", 0.1531, 0.726, 0.0513], ["O", "2a", 0.1719, 0.1454, 0.4952], ["O", "2a", 0.1821, 0.6733, 0.5157], ["O", "2a", 0.2061, 0.2572, 0.0474], ["O", "2a", 0.2372, 0.6952, 0.7944], ["O", "2a", 0.2397, 0.8764, 0.2997], ["O", "2a", 0.4701, 0.3127, 0.9104]], "relaxed_in": "r²SCAN", "starting_structure": "a calculated one from the Materials Project"}, "ground_state": {"method": "r²SCAN", "program": "dft", "energy_above_hull_meV_per_atom": 16, "magnetic_order": "none"}, "notes_on_the_results": {"notes": ["ε∞ is 3.28 and ε₀ is 9.37, and 1/ε∞ − 1/ε₀, as a mean over directions, is 0.197. The longitudinal polar modes that screen most lie between 17 and 99 meV. One mean stands for them only roughly.", "Electrons, at the zone-boundary point k = (0, 0, 0.5): the conductivity mass is 2.0, and α uses ⟨√m⟩² = 2.7. Summed over the polar modes, α is 6.07, and with a mean phonon of 43 meV the length √(ħ/2mω) is 5.7 Å. The polaron is bound by 295 meV, and its mass is 94. With the band's anisotropy, the coupling is taken to add to the polaron's mass as α = 8.56 would in a round band. By direction and band, the masses run from about 1.0 to 22 or more, so one mass stands for them only roughly. The polaron's binding and mass count as no value, since so strongly coupled a carrier may well trap itself and hop, which a large polaron's model doesn't describe.", "Holes, at Γ: the conductivity mass is 3.4, and α uses ⟨√m⟩² = 3.6. Summed over the polar modes, α is 7.09, and with a mean phonon of 43 meV the length √(ħ/2mω) is 5.0 Å. The polaron is bound by 355 meV, and its mass is 75. The polaron's binding and mass count as no value, since so strongly coupled a carrier may well trap itself and hop, which a large polaron's model doesn't describe.", "The remaining notes are on the crystal's structure and ground state.", "The crystal lies 16 meV per atom above another structure of this formula, in space group P4_3."]}, "run_times": {"this_property": ["r²SCAN DFPT Γ-point phonons, permittivity and Born charges with their ground state (30 atoms, 24 k-points, further k-points of its own for the field's response): 2.1 min on 16 vCPUs (AMD EPYC).", "r²SCAN single point with band energies, 3 runs (30 atoms, 24 k-points): from 16 s (bands at 10 k-points) to 62 s (bands at 105 k-points) on 16 vCPUs (AMD EPYC), summing to 2.3 min.", "Together these used 70 vCPU-minutes."]}}